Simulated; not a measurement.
{"formula": "CaCuF5", "space_group": "P2_1/c", "property": "magnetic ordering temperature, exchange couplings and magnons", "method": {"name": "r²SCAN fit to collinear orders' energies, with a classical Monte Carlo", "program": "The DFT code and UppASD 6.0.2", "known_error": "Our tests had too few crystals with such spins to give its error."}, "notes": ["The couplings are from the energies of collinear orders, with the relaxed crystal held. 20 runs were made, in cells of up to 56 atoms. The k-meshes have 16 to 36 points.", "The Curie–Weiss temperature is much rougher than an ordering temperature, and can have the wrong sign where couplings compete.", "With the same couplings, quantum spins S would have mean-field and Curie–Weiss temperatures (S + 1)/S times as large as these classical ones.", "The remaining notes are on the crystal's structure and ground state.", "r²SCAN can choose the wrong magnetic order, or give one to a crystal that really has none."], "caution": "Some of these results are doubtful; see the notes after them.", "structure": {"cell": {"a": 5.369, "b": 10.007, "c": 7.449, "beta": 109.69}, "sites": [["Ca", "4e", 0.0316, 0.0203, 0.2563], ["Cu", "4e", 0.3875, 0.2457, 0.5979], ["F", "4e", 0.0968, 0.1252, 0.551], ["F", "4e", 0.1467, 0.1119, 0.0063], ["F", "4e", 0.329, 0.6423, 0.3632], ["F", "4e", 0.3616, 0.205, 0.3407], ["F", "4e", 0.3964, 0.6006, 0.8113]], "relaxed_in": "r²SCAN", "starting_structure": "a calculated one from the Materials Project"}, "values": {"neel_temperature_K": null}, "ground_state": {"method": "r²SCAN", "program": "dft", "energy_above_hull_meV_per_atom": 9, "magnetic_order": "antiferromagnetic"}, "notes_on_the_results": {"notes": ["This fit gave KCuF₃ five times its measured temperature, so with spins on Cu none of the figures below is given as a value.", "They are fitted to E = −Σ J e·e over pairs of unit vectors, so a positive J favours parallel spins. There are 12 couplings, out to 7.5 Å, which take in those of longer bonds. Of the couplings, 4 are too small to tell from none, and taken as none. The fit has no separate term for one bond within that reach, at 7.50 Å, so its coupling is either missing or taken in by others. The fit misses the energies by 0.04 meV per spin, where those energies span 97 meV per spin. The spins are Cu 2.0 μB, by the orders' net moments.", "The chief couplings in meV, each with the first atom's number of such neighbours and how their spins lie: Cu–Cu −47.5 (2 at 3.73 Å, opposed), +0.06 (2 at 5.37 Å, parallel), +0.08 (2 at 5.46 Å, parallel), +0.05 (1 at 5.54 Å, opposed), −0.5 (1 at 6.29 Å, opposed), −1.1 (1 at 6.42 Å, opposed), −0.5 (2 at 7.34 Å, parallel), −1.6 (2 at 7.45 Å, parallel).", "All of one atom's couplings add up to: Cu +92.6 meV. In such a sum each counts as positive where it favours this order. In the model, parallel spins lie 97 meV per spin above this order, with the structure held.", "In the model this order is stable against every small turn, so no spiral, canting or other order lies lower.", "In a classical Monte Carlo (UppASD) it orders at 41 K, against 358 K in mean field. Its couplings of over a twentieth of the strongest join the spins only into chains. The Monte Carlo's figure then rests on what little holds the order together, and on the shape of the sample that was simulated, so it isn't given as a value. Whether and where the real crystal orders would also depend on quantum fluctuations and on the anisotropy, which is left out. The Curie–Weiss temperature is −389 K for these classical spins.", "Magnons, by UppASD's linear spin-wave theory without anisotropy: their band is 91 meV wide, and long waves travel at 50 km/s in the fastest direction and 3.5 in the slowest.", "The remaining notes are on the crystal's structure and ground state.", "Without a U, the gap in r²SCAN of a compound with moments on an open d shell can be several times too narrow."]}, "run_times": {"this_property": ["r²SCAN single point, 20 runs (spin-polarised): from 13 s (28 atoms, 36 k-points) to 42 s (56 atoms, 20 k-points) on 16 vCPUs, summing to 9.0 min.", "UppASD, classical Heisenberg Monte Carlo temperature scan with the model's ground state and spin waves (4 spins and 26 couplings per cell, supercells of some thousands of spins): 20 s on 16 vCPUs (AMD EPYC).", "Together these used 2.5 vCPU-hours."]}}